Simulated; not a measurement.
{"formula": "Ti3Nb3GeSi2", "space_group": "P-62m", "property": "electric field gradients and quadrupole couplings", "method": {"name": "r²SCAN", "program": "dft", "known_error": "In our tests on 74 crystals, 83 quadrupole couplings of various elements lay typically 10% from the measured ones, and within 25% four times in five, though small ones can be far off."}, "notes": ["The gradients are for atoms at rest. Vzz is the tensor's principal value of largest size. A coupling is the size of eQVzz/h, for the isotope's tabulated quadrupole moment Q (Stone, IAEA, INDC(NDS)-0833, 2021)."], "caution": "Some of these results are doubtful; see the notes after them.", "structure": {"cell": {"a": 6.85, "c": 3.557}, "sites": [["Ti", "3f", 0.258, 0, 0], ["Nb", "3g", 0.5824, 0, 0.5], ["Ge", "1b", 0, 0, 0.5], ["Si", "2c", "1/3", "2/3", 0]], "relaxed_in": "r²SCAN", "starting_structure": "a calculated one from the Open Quantum Materials Database"}, "values": {"sites": {"Ti": {"Vzz_1e21_V_per_m2": -1.7, "asymmetry": 0.03, "isotope": "49Ti", "quadrupole_coupling_size_MHz": 10.2, "highest_NQR_line_MHz": 2.18}, "Nb": {"Vzz_1e21_V_per_m2": 2.98, "asymmetry": 0.44, "Vzz_axis": "at right angles to c", "isotope": "93Nb", "quadrupole_coupling_size_MHz": 23.1, "highest_NQR_line_MHz": 3.78}, "Ge": {"Vzz_1e21_V_per_m2": -6.66, "asymmetry": 0.0, "isotope": "73Ge", "quadrupole_coupling_size_MHz": 31.6, "highest_NQR_line_MHz": 5.26}, "Si": {"Vzz_1e21_V_per_m2": 1.81, "asymmetry": 0.0}}}, "ground_state": {"method": "r²SCAN", "program": "dft", "energy_above_hull_meV_per_atom": 19, "magnetic_order": "none"}, "notes_on_the_results": {"notes": ["By Löwdin's projections, Nb's d orbitals hold 4.48 electrons, and dxy + dx²−y² − (dxz + dyz)/2 − dz² is +0.16, with z along the axis of Vzz. These counts move charge from anions to cations, so they compare only between sites with like neighbours, and to about 0.03 electron. A positive imbalance makes Vzz more positive, but uneven p orbitals, which aren't counted, often outweigh it.", "At Ti, Ge and Si, a coarser mesh of k-points may change the gradient by up to a quarter, or by 0.04 × 10²¹ V/m² where it is small."]}, "run_times": {"this_property": ["r²SCAN single point with electric field gradients (9 atoms, 3,312 k-points): 19 s on 16 vCPUs (AMD EPYC).", "r²SCAN single point with electric field gradients (9 atoms, 1,800 k-points): 50 s on 4 vCPUs (AMD EPYC).", "r²SCAN single point (9 atoms, 896 k-points): 25 s on 4 vCPUs (AMD EPYC).", "Together these used 10 vCPU-minutes."]}}